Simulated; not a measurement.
{"material": "amorphous SiO₂/largely crystalline HfO₂ with an oxide layer of 75% Ca and 25% In", "family": "dipole layers between amorphous silica and largely crystalline hafnia", "design": {"dopant": "In", "codopant": "Ca", "share": 75}, "added_cations_1e14_per_cm2": {"Ca": 5.44, "In": 1.81}, "method": "Learned potentials made this structure. NEP89 quenched the two films, and PET-MAD relaxed them, and then, with every mass set to 25 u, melted the middle of the stack at 5000 K, held it at 3200 K for 4.5 ps, cooled it to 1400 K in 9 ps and then to 100 K, and relaxed it. r²SCAN at 500 eV (PAW, Γ point, dipole correction) then relaxed it for up to 12 steps, towards 0.12 eV/Å. Atoms tagged 0 stayed where the potentials put them, and those tagged 2 moved as one body. The undoped stacks' and crystalline oxides' values were calculated beforehand in the DFT code, with the same PAW files. A threshold shift is the vacuum step of a blank, which is the same stack with a layer of HfO₂, less this stack's.", "check_against_measurements": "This method missed its check: for six elements, differences between mean shifts were 0.32 V off, where 0.25 was allowed and predicting no change gives 0.44. That supports a large change's direction, and not its size. The other quantities are unchecked. No measured shift was compared for Ca. No measured shift was compared for In.", "limits": "There is no silicon channel, gate metal or fixed charge, and the layer was put at the interface by hand. The potentials have no explicit long-range electrostatics. PET-MAD's energies favour large dipoles more than r²SCAN's do, so it probably exaggerates differences between layers. The slab's free faces can set its gap. The melt's height is fixed by an assumed volume for each oxide, which the added thickness mostly repeats.", "note": "This is one small glass. Its step scatters from glass to glass by 0.6 to 1.2 V, depending on the layer, so only the mean of many is a prediction. A state's shares are as the DFT code divides it among the atoms, and another division would give other shares.", "zero_of_the_shifts": "The blank only adds HfO₂ to HfO₂, which should shift nothing, yet its vacuum step lies 0.26 ± 0.05 V from that of the stack with no layer, for an unknown cause. So the zero of these shifts is unsure by about that much, and those from the blank were mostly more negative than the measured ones.", "threshold_shift_of_all_cells_V": {"mean": -0.703, "standard_error": 0.071, "cells": 127, "mean_from_the_stack_with_no_layer": -0.442}, "r2SCAN": {"vacuum_step_hafnia_less_silica_eV": -1.008, "slab_gap_eV": 3.753, "highest_filled_state_shares": {"O": 0.94, "Si": 0.0, "Hf": 0.02, "In": 0.01, "Ca": 0.02}, "lowest_empty_state_shares": {"O": 0.56, "Si": 0.05, "Hf": 0.05, "In": 0.27, "Ca": 0.07}, "threshold_shift_V": 0.092, "largest_force_left_eV_per_angstrom": 0.11, "dopants": {"Ca": {"effective_coordination_number": 5.0, "oxygen_bond_angstrom": 2.35, "share_of_its_oxygens_on_Si": 0.43, "share_of_its_oxygens_on_Hf": 0.62}, "In": {"effective_coordination_number": 4.29, "oxygen_bond_angstrom": 2.094, "share_of_its_oxygens_on_Si": 0.56, "share_of_its_oxygens_on_Hf": 0.44}}, "Si_O_Si_bridges": 42, "oxygens_on_one_Si": 12, "O_O_bonds": 0}, "structure_from_the_learned_potentials": {"cell_angstrom": [10.5, 10.5, 29.0], "elements": "O O O O O O O O O O Si O O Si O Si O Si Si Si O O Si O Si Si O O O O O O O O O Si Si Si Si O O O O Si Si Si Si O O O O O O Si O Si Si Si O Si Si O O O Si O O O O O O O O O Hf O O Hf O O O O Hf Hf O Hf Hf O O O O O O O Hf Hf Hf O O O Hf O O O O Hf O O O O O Hf Hf O O O O Hf O O O Hf Hf O O Hf Hf O O O Hf O Hf O O Hf Hf O Hf O Hf O O O In In O O O O Ca Ca O Ca O Ca Ca O Ca O O", "tags": "11111101011001100110110011000111111010000000110010101101010001010100000021221212222211112112111112211221111222121222221121212211222221111121221111111111111111111", "positions_angstrom": [[10.399, 4.583, 13.604], [6.35, 6.761, 13.43], [9.559, 9.762, 10.945], [1.236, 0.665, 10.236], [9.83, 4.98, 11.073], [0.79, 0.781, 15.626], [4.453, 9.65, 6.845], [7.675, 9.434, 18.07], [8.537, 1.467, 6.396], [8.655, 7.206, 10.553], [3.271, 4.661, 11.25], [7.376, 3.233, 5.083], [0.946, 4.693, 7.085], [2.592, 0.284, 13.568], [5.671, 0.119, 10.668], [6.876, 3.673, 9.007], [5.668, 2.308, 6.608], [5.185, 0.063, 12.22], [1.605, 2.268, 10.452], [7.638, 4.477, 6.124], [7.492, 4.762, 10.03], [6.969, 2.122, 9.521], [7.037, 1.801, 5.868], [3.736, 7.984, 8.904], [1.796, 2.05, 15.612], [10.423, 10.3, 9.663], [4.227, 7.091, 6.497], [0.634, 2.072, 6.676], [2.06, 8.692, 6.978], [10.474, 9.117, 16.481], [4.231, 4.136, 15.016], [3.586, 5.603, 9.954], [9.248, 1.102, 17.084], [3.043, 2.999, 10.957], [1.839, 5.105, 11.952], [10.15, 5.696, 7.109], [8.903, 8.412, 11.622], [1.544, 3.213, 7.414], [5.978, 0.838, 9.255], [6.539, 0.26, 5.491], [0.088, 8.867, 8.811], [5.784, 6.479, 8.474], [7.687, 3.846, 7.622], [4.573, 2.698, 7.734], [6.063, 7.864, 12.279], [4.637, 6.803, 9.597], [0.469, 8.68, 7.229], [9.09, 5.178, 5.984], [5.445, 7.253, 10.913], [5.279, 3.87, 8.649], [6.013, 1.059, 13.192], [10.352, 9.984, 6.453], [0.566, 2.804, 11.584], [0.079, 0.163, 16.951], [9.738, 0.863, 8.583], [0.371, 4.355, 12.114], [5.798, 6.813, 6.866], [8.849, 5.689, 10.051], [4.536, 1.378, 8.69], [9.944, 0.983, 6.983], [3.575, 8.362, 7.315], [7.384, 8.791, 12.045], [6.461, 5.6, 6.037], [3.029, 1.796, 16.65], [6.073, 9.755, 6.708], [3.61, 0.592, 12.317], [9.519, 5.755, 8.602], [6.605, 8.215, 6.556], [3.15, 3.108, 7.073], [6.627, 10.364, 8.124], [1.504, 2.949, 9.002], [10.481, 7.232, 6.712], [4.61, 1.309, 22.099], [0.569, 6.769, 15.424], [1.108, 8.03, 23.489], [1.105, 9.284, 21.906], [9.778, 10.294, 20.282], [6.357, 5.445, 22.389], [4.954, 2.296, 18.876], [1.11, 6.558, 22.101], [6.356, 4.071, 23.859], [8.104, 9.286, 21.906], [9.857, 5.447, 22.389], [4.61, 2.778, 23.491], [4.356, 10.321, 18.082], [1.163, 4.454, 19.641], [9.47, 3.261, 17.056], [9.909, 5.292, 20.307], [8.107, 6.561, 22.099], [7.8, 6.99, 19.044], [2.983, 5.437, 20.245], [1.111, 4.032, 21.909], [6.374, 10.084, 20.227], [7.795, 3.305, 18.381], [3.357, 6.573, 18.006], [1.095, 9.384, 19.786], [3.083, 1.447, 18.649], [2.859, 1.631, 23.916], [2.857, 4.072, 23.867], [1.166, 0.236, 18.208], [8.127, 5.004, 19.44], [9.853, 1.632, 23.916], [2.859, 6.882, 23.917], [6.278, 5.043, 20.259], [5.897, 8.828, 15.898], [4.81, 10.384, 16.127], [6.401, 5.869, 16.273], [6.357, 9.322, 23.864], [8.108, 1.314, 22.09], [4.608, 6.56, 22.097], [2.903, 0.068, 20.241], [9.855, 0.196, 22.39], [6.87, 7.62, 17.154], [6.356, 6.88, 23.916], [9.857, 6.882, 23.915], [4.614, 9.285, 21.904], [4.605, 4.033, 21.908], [2.857, 0.196, 22.389], [2.682, 8.176, 19.283], [2.664, 2.974, 19.807], [1.107, 1.309, 22.106], [4.553, 9.158, 19.734], [4.609, 8.03, 23.489], [0.282, 3.079, 18.615], [2.858, 9.323, 23.858], [8.108, 2.78, 23.485], [4.516, 4.042, 19.817], [2.353, 1.9, 14.059], [8.108, 4.038, 21.903], [6.362, 1.629, 23.913], [8.107, 8.03, 23.49], [9.856, 4.074, 23.86], [6.36, 0.193, 22.388], [1.409, 5.864, 18.085], [8.208, 3.425, 15.463], [10.23, 7.017, 17.252], [8.329, 8.864, 19.782], [8.578, 7.369, 16.174], [1.108, 2.782, 23.493], [5.127, 7.665, 18.553], [2.858, 5.444, 22.393], [9.852, 9.323, 23.861], [10.233, 8.108, 19.045], [3.394, 10.134, 14.799], [4.946, 6.051, 14.775], [0.417, 8.546, 14.414], [0.915, 3.345, 15.95], [4.415, 4.779, 12.332], [4.373, 4.883, 18.036], [9.62, 7.864, 12.966], [8.569, 5.736, 14.534], [1.896, 5.09, 14.863], [6.106, 1.349, 16.219], [7.712, 1.41, 14.715], [9.299, 5.234, 17.604], [4.412, 2.808, 13.234], [7.008, 1.113, 18.465], [1.32, 9.899, 13.215], [5.804, 3.672, 16.669], [5.028, 9.031, 12.747], [3.409, 6.782, 16.044]]}, "structure_after_r2SCAN": {"cell_angstrom": [10.5, 10.5, 29.0], "elements": "O O O O O O O O O O Si O O Si O Si O Si Si Si O O Si O Si Si O O O O O O O O O Si Si Si Si O O O O Si Si Si Si O O O O O O Si O Si Si Si O Si Si O O O Si O O O O O O O O O Hf O O Hf O O O O Hf Hf O Hf Hf O O O O O O O Hf Hf Hf O O O Hf O O O O Hf O O O O O Hf Hf O O O O Hf O O O Hf Hf O O Hf Hf O O O Hf O Hf O O Hf Hf O Hf O Hf O O O In In O O O O Ca Ca O Ca O Ca Ca O Ca O O", "tags": "11111101011001100110110011000111111010000000110010101101010001010100000021221212222211112112111112211221111222121222221121212211222221111121221111111111111111111", "positions_angstrom": [[10.294, 4.466, 13.586], [6.346, 6.578, 13.33], [9.452, 9.774, 10.875], [1.194, 0.665, 10.256], [9.766, 5.131, 11.111], [0.723, 0.446, 15.457], [4.453, 9.65, 6.845], [7.575, 9.032, 17.833], [8.537, 1.467, 6.396], [8.501, 7.271, 10.4], [3.191, 4.674, 11.282], [7.376, 3.233, 5.083], [0.946, 4.693, 7.085], [2.525, 0.047, 13.364], [5.693, 0.017, 10.607], [6.876, 3.673, 9.007], [5.668, 2.308, 6.608], [5.143, -0.09, 12.131], [1.542, 2.272, 10.449], [7.638, 4.477, 6.124], [7.476, 4.757, 10.034], [6.956, 2.126, 9.541], [7.037, 1.801, 5.868], [3.736, 7.984, 8.904], [1.707, 1.733, 15.437], [10.397, 10.294, 9.659], [4.227, 7.091, 6.497], [0.634, 2.072, 6.676], [2.06, 8.692, 6.978], [10.326, 8.808, 16.291], [4.108, 3.783, 14.886], [3.567, 5.597, 9.988], [9.136, 0.76, 16.869], [2.971, 3.001, 11.003], [1.755, 5.093, 11.96], [10.15, 5.696, 7.109], [8.851, 8.389, 11.536], [1.544, 3.213, 7.414], [5.978, 0.838, 9.255], [6.539, 0.26, 5.491], [0.088, 8.867, 8.811], [5.784, 6.479, 8.474], [7.687, 3.846, 7.622], [4.573, 2.698, 7.734], [6.078, 7.757, 12.273], [4.627, 6.789, 9.591], [0.469, 8.68, 7.229], [9.09, 5.178, 5.984], [5.475, 7.197, 10.881], [5.279, 3.87, 8.649], [5.919, 0.919, 13.114], [10.352, 9.984, 6.453], [0.432, 2.85, 11.477], [-0.028, -0.164, 16.768], [9.738, 0.863, 8.583], [0.267, 4.371, 12.091], [5.798, 6.813, 6.866], [8.793, 5.741, 10.023], [4.536, 1.378, 8.69], [9.944, 0.983, 6.983], [3.575, 8.362, 7.315], [7.371, 8.746, 12.106], [6.461, 5.6, 6.037], [2.931, 1.485, 16.477], [6.073, 9.755, 6.708], [3.562, 0.411, 12.139], [9.519, 5.755, 8.602], [6.605, 8.215, 6.556], [3.15, 3.108, 7.073], [6.627, 10.364, 8.124], [1.504, 2.949, 9.002], [10.481, 7.232, 6.712], [4.51, 0.826, 21.871], [0.653, 6.59, 15.293], [1.007, 7.547, 23.26], [1.005, 8.801, 21.677], [9.676, 9.859, 20.056], [6.256, 4.963, 22.16], [4.876, 1.858, 18.687], [1.01, 6.076, 21.873], [6.256, 3.588, 23.63], [8.004, 8.803, 21.678], [9.757, 4.964, 22.16], [4.509, 2.296, 23.262], [4.252, 9.886, 17.844], [1.057, 4.026, 19.405], [9.373, 2.913, 16.82], [9.806, 4.859, 20.077], [8.007, 6.078, 21.87], [7.689, 6.588, 18.819], [2.888, 5.004, 20.014], [1.01, 3.55, 21.68], [6.285, 9.638, 19.998], [7.687, 2.935, 18.13], [3.279, 6.156, 17.809], [1.002, 8.971, 19.562], [3.006, 1.023, 18.44], [2.759, 1.148, 23.688], [2.757, 3.589, 23.639], [1.065, -0.134, 18.017], [8.029, 4.605, 19.202], [9.752, 1.149, 23.688], [2.759, 6.399, 23.688], [6.189, 4.603, 20.038], [5.796, 8.418, 15.663], [4.755, 9.992, 15.913], [6.353, 5.47, 15.98], [6.256, 8.839, 23.636], [8.008, 0.831, 21.862], [4.507, 6.078, 21.869], [2.812, -0.37, 20.02], [9.755, -0.287, 22.161], [6.782, 7.226, 16.92], [6.256, 6.397, 23.687], [9.757, 6.399, 23.686], [4.513, 8.802, 21.675], [4.504, 3.551, 21.679], [2.757, -0.287, 22.16], [2.583, 7.758, 19.047], [2.56, 2.556, 19.555], [1.006, 0.826, 21.877], [4.458, 8.727, 19.5], [4.509, 7.547, 23.26], [0.136, 2.67, 18.406], [2.757, 8.84, 23.629], [8.007, 2.297, 23.256], [4.426, 3.611, 19.589], [2.244, 1.639, 13.876], [8.007, 3.555, 21.674], [6.262, 1.146, 23.685], [8.006, 7.548, 23.261], [9.756, 3.591, 23.632], [6.259, -0.289, 22.16], [1.327, 5.419, 17.828], [8.098, 3.033, 15.241], [10.174, 6.657, 17.023], [8.217, 8.449, 19.546], [8.506, 7.002, 15.968], [1.007, 2.299, 23.265], [5.05, 7.241, 18.34], [2.758, 4.961, 22.165], [9.752, 8.84, 23.633], [10.15, 7.697, 18.813], [3.305, 9.88, 14.6], [4.846, 5.695, 14.517], [0.415, 8.328, 14.259], [0.8, 3.01, 15.763], [4.308, 4.776, 12.407], [4.326, 4.482, 17.827], [9.659, 7.757, 12.76], [8.282, 5.324, 14.448], [1.829, 4.81, 14.819], [6.061, 0.923, 16.07], [7.682, 0.993, 14.566], [9.203, 4.872, 17.347], [4.296, 2.608, 13.063], [6.952, 0.727, 18.266], [1.272, 9.656, 12.978], [5.71, 3.268, 16.45], [4.994, 8.894, 12.697], [3.38, 6.425, 15.866]]}, "run_times": ["melt and quench of 2 cells with the learned potential PET-MAD, 64 runs (161 atoms): 2,178 to 7,550 s each on 4 vCPUs (AMD EPYC, Intel Xeon).", "r²SCAN relaxation, 127 runs (161 atoms): 115 to 838 s each on 16 vCPUs (AMD EPYC, Intel Xeon).", "HSE06 single point, 4 runs (161 atoms): 594 to 730 s each on 16 vCPUs (AMD EPYC)."]}